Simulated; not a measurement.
{"formula": "BaSr2Y6O12", "space_group": "P-6", "property": "Bader charges", "method": {"name": "r²SCAN, with Bader's analysis of the density", "program": "our DFT code", "known_error": "In our tests on over 100 crystals, our DFT code's and VASP's mean charges of an element differed by 0.01 e in the median, and by about 0.3 e at most, in perchlorates, where our DFT code's match a calculation with all the electrons."}, "notes": ["A Bader charge is not an oxidation state: in a salt it's usually smaller, and in an alloy it also counts how the atoms share the space.", "Our own script averages the atoms' charges, and gives any maximum of the density on a bond between two like atoms of a non-metal or metalloid to those atoms.", "The remaining notes are on the crystal's structure and ground state.", "The gap in r²SCAN is typically 20 to 30% too narrow, by our tests."], "values": {"mean_charges_e": {"Ba": 1.54, "Sr": 1.55, "Y": 2.19, "O": -1.48}, "mean_basin_volumes_Å3": {"Ba": 23.8, "Sr": 16.3, "Y": 12.5, "O": 15.3}}, "structure": {"cell": {"a": 10.29, "c": 3.437}, "sites": [["Ba", "1a", 0, 0, 0], ["Sr", "1c", "1/3", "2/3", 0], ["Sr", "1f", "2/3", "1/3", 0.5], ["Y", "3j", 0.3481, 0.0016, 0], ["Y", "3k", 0.0022, 0.6552, 0.5], ["O", "3j", 0.1153, 0.806, 0], ["O", "3j", 0.5219, 0.3932, 0], ["O", "3k", 0.1232, 0.5197, 0.5], ["O", "3k", 0.2798, 0.1011, 0.5]], "relaxed_in": "r²SCAN", "starting_structure": "a calculated one from the Materials Project"}, "ground_state": {"method": "r²SCAN", "program": "our DFT code", "energy_above_hull_meV_per_atom": 16, "magnetic_order": "none"}, "run_times": {"this_property": ["Our DFT code, r²SCAN single point with Bader charges (21 atoms, 176 k-points): 34 s on 4 vCPUs (AMD EPYC)."]}}